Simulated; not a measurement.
{"formula": "LaPd2Al9", "space_group": "I4_1/amd", "property": "electric field gradients and quadrupole couplings", "method": {"name": "r²SCAN", "program": "our DFT code", "known_error": "In our tests on 74 crystals, 83 quadrupole couplings of various elements lay typically 10% from the measured ones, and within 25% four times in five, though small ones can be far off."}, "notes": ["The gradients are for atoms at rest. Vzz is the tensor's principal value of largest size. A coupling is the size of eQVzz/h, for the isotope's tabulated quadrupole moment Q (Stone, IAEA, INDC(NDS)-0833, 2021). A site's number counts its element's sites in the structure's order.", "The gradient at Pd is what is left of large parts that cancel. In our repeats of gradients over 0.3 × 10²¹ V/m² that passed our other checks, our DFT code's and VASP's sizes differed by over a quarter at 3 of 36 sites of Pd and 12 of 55 of Pt."], "caution": "Some of these results are doubtful; see the notes after them.", "values": {"sites": {"La": {"Vzz_1e21_V_per_m2": -1.66, "asymmetry": 0.0, "isotope": "139La", "quadrupole_coupling_size_MHz": 8.25, "highest_NQR_line_MHz": 1.77}, "Pd": {"Vzz_1e21_V_per_m2": 1.95, "asymmetry": 0.14, "isotope": "105Pd", "quadrupole_coupling_size_MHz": 31.1, "highest_NQR_line_MHz": 9.3}, "Al1": {"Vzz_1e21_V_per_m2": -0.27, "asymmetry": 0.0, "Vzz_axis": "along c", "isotope": "27Al", "quadrupole_coupling_size_MHz": 0.96, "highest_NQR_line_MHz": 0.288}, "Al2": {"Vzz_1e21_V_per_m2": 0.99, "asymmetry": 0.82, "Vzz_axis": "towards a neighbouring Al", "isotope": "27Al", "quadrupole_coupling_size_MHz": 3.5, "highest_NQR_line_MHz": 0.953}}}, "structure": {"origin_choice": 2, "cell": {"a": 10.726, "c": 7.164}, "sites": [["La", "4a", 0, 0.75, 0.125], ["Pd", "8d", 0, 0, 0.5], ["Al", "4b", 0, 0.25, 0.375], ["Al", "32i", 0.1228, 0.0475, 0.1839]], "relaxed_in": "r²SCAN", "starting_structure": "a calculated one from the Alexandria database"}, "ground_state": {"method": "r²SCAN", "program": "our DFT code", "energy_above_hull_meV_per_atom": 41, "magnetic_order": "none"}, "notes_on_the_results": {"notes": ["By Löwdin's projections, Al1's p orbital along the axis of Vzz holds 0.75 electrons, and the two across it 0.71 each on average; Al2's p orbital along the axis of Vzz holds 0.69 electrons, and the two across it 0.76 each on average. These counts move charge from anions to cations, so they compare only between sites with like neighbours, and to about 0.03 electron. In our tests an imbalance of under 0.2 electron followed the gradient poorly.", "At La and Pd, a coarser mesh of k-points may change the gradient by up to a quarter, or by 0.04 × 10²¹ V/m² where it is small.", "Where the asymmetry is near 1, Vzz's sign and axis say little."]}, "run_times": {"this_property": ["Our DFT code, r²SCAN single point with electric field gradients, 2 runs (24 atoms): 9 s (256 k-points) and 18 s (500 k-points) on 16 vCPUs (AMD EPYC).", "Our DFT code, r²SCAN single point (24 atoms, 256 k-points): 14 s on 16 vCPUs (AMD EPYC).", "Together these used 11 vCPU-minutes."]}}